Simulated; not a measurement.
{"formula": "K3Bi3ZrS8", "space_group": "R-3m", "property": "refractive index and optical absorption", "method": {"name": "r²SCAN with spin–orbit coupling, by independent particles, with the shift that would give HSE06's gap without the coupling, and without excitons, local fields or phonons", "program": "dft", "known_error": "In our tests it missed 15 measured gaps of compounds of Tl, Pb or Bi by 0.4 eV on average, mostly too low, and eight refractive indices were 4% too high."}, "notes": ["Each transition is smeared by 0.1 eV, which limits how well an onset is placed.", "The remaining notes are on the crystal's structure and ground state.", "Without spin–orbit coupling, the gap in r²SCAN+rVV10 of a compound of Pb, Bi or Po can be far wider than the real one, as it is in PbTe and Bi₂Te₃.", "With spin–orbit coupling a gap in r²SCAN+rVV10 is usually too narrow, so it needn't be nearer the real one than the gap without."], "values": {"refractive_index_at_long_wavelengths": 2.75, "electronic_permittivity": 7.57, "refractive_index_at_589_nm": 3.31, "refractive_index_at_589_nm_by_polarisation": {"across c": 3.58, "along c": 2.68}, "birefringence_at_long_wavelengths": 0.446, "birefringence_at_589_nm": 0.896, "abbe_number": null, "onset_of_direct_absorption_at_1_per_μm_eV": 2.35, "onset_above_band_gap_eV": 0.43, "onset_of_direct_absorption_at_10_per_μm_eV": 2.42, "direct_absorption_at_589_nm_per_μm": 0, "efficiency_of_an_ideal_solar_cell_0.5_μm_thick_by_direct_absorption_percent": 12.1}, "structure": {"cell": {"a": 8.024, "c": 22.3}, "sites": [["K", "9d", 0.5, 0, 0.5], ["Bi", "9e", 0.5, 0, 0], ["Zr", "3a", 0, 0, 0], ["S", "6c", 0, 0, 0.2616], ["S", "18h", 0.1547, 0.8453, 0.0659]], "relaxed_in": "r²SCAN+rVV10", "starting_structure": "a calculated one from the Alexandria database"}, "ground_state": {"method": "r²SCAN+rVV10", "program": "dft", "energy_above_hull_meV_per_atom": 2, "magnetic_order": "none"}, "notes_on_the_results": {"notes": ["Every transition is moved up by 0.45 eV, which without the coupling would make the least direct gap 2.83 eV, as in HSE06. The coupling narrows r²SCAN's least direct gap by 0.47 eV, to 1.90 eV, which the shift makes 2.35 eV. It narrows r²SCAN's band gap by 0.59 eV, and the same change turns the 2.52 eV in HSE06 into 1.93 eV.", "The polarisations' onsets lie close together: their spread, from where one reaches 1 per μm to where all do, is 0.02 eV.", "Up to 9 eV, the mean ε₂, smoothed by 0.1 eV, has peaks of 8.2 at 2.6 eV, 11 at 4.0 eV, 8.4 at 5.0 eV and 9.3 at 6.3 eV.", "The mean index rises by 0.8201 from 656 to 486 nm, for an Abbe number of 2.8, which doesn't count, since the crystal absorbs at or near those wavelengths.", "Sunlight (AM1.5G) offers 16.2 mA/cm² above the band gap of 1.93 eV, of which a film 500 nm thick on a mirror, with no reflection at its front, absorbs 8.1 by direct transitions. With only the radiative loss of a perfect absorber with that gap, a film's efficiency would be 12.1%. With so indirect a gap a real film also absorbs with a phonon's help, as silicon does, and could be far more efficient.", "Without the coupling, by the same functional and shift, absorption would reach 1 per μm at 2.83 eV, which is 0.31 eV above its band gap of 2.52 eV; the spread between polarisations would be 0.37 eV; the index at 589 nm would be 2.97; a film's efficiency would be 5.9%."]}, "run_times": {"this_property": ["r²SCAN single point, 2 runs (15 atoms): 9 s (25 k-points) and 15 s (100 k-points) on 4 vCPUs (Intel Xeon).", "r²SCAN single point with band energies (15 atoms, 25 k-points, bands at 36 k-points): 8 s on 16 vCPUs (Intel Xeon).", "r²SCAN single point with band energies, 2 runs (15 atoms, 25 k-points): 15 s (bands at 15 k-points) and 17 s (bands at 27 k-points) on 4 vCPUs (Intel Xeon).", "HSE06 single point with band energies (15 atoms, 25 k-points, bands at 4 k-points): 31 s on 16 vCPUs (Intel Xeon).", "r²SCAN+SOC single point with band energies (15 atoms, 25 k-points, with a search for the band edges over many further k-points): 20 s on 16 vCPUs (Intel Xeon).", "r²SCAN+SOC single point with independent-particle optics (15 atoms, 4×4×4 k-mesh, 12×12×12 k-mesh for the optics, 290 bands): 14 min on 16 vCPUs (Intel Xeon).", "r²SCAN single point with independent-particle optics (15 atoms, 4×4×4 k-mesh, 12×12×12 k-mesh for the optics, 145 bands): 99 s on 16 vCPUs (Intel Xeon).", "r²SCAN single point with independent-particle optics (15 atoms, 50 k-points, 145 bands, k·p interpolation between the k-points): 81 s on 4 vCPUs (Intel Xeon).", "Together these used 4.6 vCPU-hours."]}}